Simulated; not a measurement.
{"formula": "Ti2PdGe2", "space_group": "C2/m", "property": "optical response and colour of a metal", "method": {"name": "r²SCAN", "program": "dft", "known_error": "In our tests on 21 metals, its reflectance near 633 nm missed the measured one by 4 percentage points in the median, but by 19 to 28 in copper, TiN and AuAl₂, and in an earlier test by 38 in VN."}, "notes": ["The spectrum is that of independent particles, without local fields or spin–orbit coupling. The free electrons' damping isn't calculated, but taken as 0.1 eV. The transitions between bands are smeared by 0.1 eV, and their lifetimes, which would smooth peaks and dips, are left out.", "A reflectance is a flat surface's at normal incidence, and the colour is that of its mirror reflection in daylight. They and ε are means over polarisations. The film is free-standing and has that mean ε, and the sunlight is AM1.5G. The sphere is far smaller than the wavelength, and a value for a range is a mean over photon energy.", "The lowest plasmon is taken as the first energy at which ε₁ rises through zero with an ε₂ under 2, or under 5 if that zero is sharp. The strongest peak of energy loss can lie far higher. Over 8 eV ε₁ often grazes zero, so the plasmon can be many eV wide, and another zero could have counted. Its energy hasn't been tested against measurement."], "values": {"unscreened_plasma_energy_of_free_electrons_eV": 2.16, "least_unscreened_plasma_energy_over_polarisations_eV": 1.97, "polarisation_of_plasmon_and_onset": "in the direction in which the crystal conducts best", "lowest_plasmon_eV": 18.02, "interband_onset_eV": null, "reflectance_percent": {"450 nm": 46, "550 nm": 49, "633 nm": 52, "650 nm": 53}, "permittivity_at_633_nm": {"ε1": 1.1, "ε2": 19}, "interband_ε2": {"0.5 eV": 68, "0.75 eV": 40, "1 eV": 38, "1.25 eV": 29, "1.5 eV": 23, "2 eV": 19, "3 eV": 13, "5 eV": 11}, "colour_CIELAB": {"L*": 76, "a*": 1, "b*": 4, "C*": 4}, "sunlight_absorbed_by_an_opaque_piece_percent": 46, "daylight_through_a_10_nm_film_percent": 26, "width_of_hyperbolic_range_eV": 0.0, "absorption_of_a_small_sphere_in_water_um2_per_um3": {"400 to 700 nm": 15, "700 to 1350 nm": 5.2}, "mean_interband_ε2_from_800_to_2500_nm": 36}, "structure": {"cell": {"a": 10.078, "b": 3.907, "c": 9.188, "beta": 117.81}, "sites": [["Ti", "4i", 0.0114, 0, 0.1842], ["Ti", "4i", 0.1871, 0, 0.5957], ["Pd", "4i", 0.2895, 0, 0.1427], ["Ge", "4i", 0.3662, 0, 0.918], ["Ge", "4i", 0.4599, 0, 0.6112]], "relaxed_in": "r²SCAN", "starting_structure": "a guess, made by putting other elements into a known structure and scaling its cell"}, "ground_state": {"method": "r²SCAN", "program": "dft", "energy_above_hull_meV_per_atom": 108, "magnetic_order": "none"}, "notes_on_the_results": {"notes": ["The free electrons' plasma energy is 2.16 eV (2.3 at 21° from a, 2.2 along b and 2.0 at 49° from c). The plasmon is given for light polarised in the direction in which the crystal conducts best. That polarisation's ε₁ first rises through zero at 0.20 eV, but with an ε₂ of 171 that is too damped to count as a plasmon. The lowest zero that is sharp, or has little loss, is the plasmon at 18.02 eV.", "For light polarised in the direction in which the crystal conducts best, the ε₂ of the transitions between bands is already over 1 at 0.3 eV, the lowest energy that is looked at, so no onset is given. A clear window, in which it stays under 1 just above the plasmon, is looked for only where the plasmon lies under 5 eV.", "At 633 nm, by axis, ε is −0.62 + 19i at 17° from a, −0.26 + 20i along b and 4.1 + 18i at 11° from c. Depending on the polarisation, the reflectance runs from 49 to 54%, a contrast of 5 points.", "The absorption of a small sphere of it in water has no strong, clear peak between 0.5 and 5 eV, but rises to 44 μm² per μm³ by 5 eV. The sphere's plasmon needs ε₁ near −3.5 and a small ε₂.", "From 0.3 eV, the lowest energy that is looked at, to 1.49 eV, ε₁ is negative for one polarisation and positive for another, and that is the widest of several such stretches. But to count as hyperbolic it has to be larger in size than ε₂ in both, and no such range is 0.05 eV wide. Within that stretch it comes nearest at 1.00 eV, where ε is −8.4 + 33i at 9° from c and 11 + 45i nearly perpendicular to the bc plane."]}, "run_times": {"this_property": ["r²SCAN single point with independent-particle optics (10 atoms, 432 k-points, 216-point k-mesh for the optics, 150 bands, k·p interpolation between the k-points): 54 s on 16 vCPUs (AMD EPYC)."]}}